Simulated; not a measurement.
{"stack_from_the_bottom_up": "Cu(111) | Ta-terminated Ta2Si(110)", "subject": "The electrical resistance and the adhesion of a clean, sharp join of two conductors, as at the floor of a via in a chip's wiring.", "series": ["Sharp joins with Cu(111) (what changes is the other conductor, and with it the match of the lattices)", "Sharp joins with Ta-terminated Ta2Si(110) (what changes is the other conductor, and with it the match of the lattices)"], "method": {"structure": "Plane-wave PAW r²SCAN in our DFT code, at 0 K, with a smooth cutoff centred on 450 eV and no spin–orbit coupling. The slab has 34 atoms and 22 Å², with vacuum beyond it and a dipole correction. Its crystals share one plane lattice, at which each bulk was relaxed along the normal. Each lead's outer planes keep that bulk's spacing, and the upper ones move as one block. The rest was relaxed with 36 k-points in the plane and 0.2 eV of Gaussian smearing, without spin.", "search": "The learned potentials PET-MAD-XS and PET-MAD proposed forms, in 945 relaxations and short anneals. Those varied each crystal's translation and twin, and the number of each lead's atoms at its face (by whole formula units), which come from or go to its bulk. The first, independent searches ended 0.00 and 0.03 J/m² over PET-MAD's lowest, and others went on from their forms, so a lower one may well exist. r²SCAN relaxed 7 forms, and the lowest that kept both leads' crystals whole is given, whose start PET-MAD had put 0.03 J/m² over its own. The faces, their terminations and orientation, and the repeat were chosen, and not searched. The interfaces were kept sharp, so mixing and reaction weren't tried.", "resistance": "Landauer transmission at zero bias between two semi-infinite perfect crystals, from plane-wave PAW DFT in our DFT code, in r²SCAN, PBEsol, LAK (the meta-GGA of Lebeda, Aschebrock and Kümmel) and PBEsol+SOC (with spin–orbit coupling), all on one structure. The junction's potential comes from a slab of 69 atoms, with about 15 Å or more of each crystal, k-points that span 38 Å or more, a Gaussian smearing of 0.1 eV and no search for lower electronic states. Each crystal's potential comes from a bulk run of its own. The plane waves fade out smoothly around 450 eV in r²SCAN, 360 eV in PBEsol, 570 eV in LAK and 360 eV in PBEsol+SOC. The conductance per area, G, is averaged over the electrons' energies at 300 K, with the atoms at rest, and is summed over 244 inequivalent k-points in r²SCAN, on a fixed mesh of 22×22. With G₁ and G₂ the perfect crystals' ballistic conductances, the specific resistance is 1/G − (1/G₁ + 1/G₂)/2, a formula that takes the arriving electrons' directions to be randomised. 1 fΩ m² is 10⁻¹⁵ Ω m².", "adhesion": "The work of adhesion parts two materials. A bare lead is left with a perfect, pure face, for which any atoms come from or go to its bulk. Each half keeps the stack's plane lattice, and was shaken and relaxed by r²SCAN, with no search for reconstructions. The energies are single points with 80 k-points and 0.15 eV of smearing, extrapolated to none, each with a search for lower electronic states, which tries other magnetic orders in r²SCAN only. PBEsol and RPBE use r²SCAN's structures, scaled evenly to their own mean volume of the two leads."}, "checks_and_errors": {"resistance": "This method missed its lab check. On sharp joins of 27 pairs of elemental metals, the main method differed from the resistances measured in cold, mostly sputtered multilayers by a factor of 1.8 on average, with 16 too high, and several off by over threefold. A magnet counted by a quarter of the sum of its two spins' resistances. Without the 4 pairs that mix most in those samples the mean factor was 1.6. Where two pairs' measurements differ by over 75%, it ordered them rightly 83% of the time. Through a layer of h-BN it was many orders of magnitude under the one measurement, whose transferred sheet may not have been in clean contact. We found no usable measurement for a conducting liner, a residue or a compound's join. As a second code, SIESTA with TBtrans repeated 88 of our smaller junctions in PBEsol, on the same structures and by the same formula. Of those, 53 had a liner or residue, and 81 were drawn at random. It gave no result on 2 more. It hadn't finished 2 more. Our DFT code's whole resistance differed from SIESTA's by a median 1.9%, and by at most 17%.", "adhesion": "Works of adhesion missed our lab check, on 12 similar pairs, nearly all with Cu. Clean cells at 0 K differed from the measurements, most of which were made hot, by 99% of their size on average (10 too high).", "our_tests_of_these_stacks": "In 12 stacks, longer leads with refined k-points moved the resistance by under 4%, but by 9% through graphene. In eight, denser k-points moved the work by under 1%. Relaxing 4 Å more of each lead moved the work by up to 3%, and the resistance by up to 4% in six joins and by 5, 9 and 21% through three crystalline films. In 12 joins drawn at random, a search of twice the effort from another seed found a form over 0.01 J/m² lower once, by 0.02 J/m². Another orientation can change both values far more. ", "limits": "A real join is often rough, mixed or contaminated. A small repeat has no widely spaced misfit dislocations, and fixes the crystals' orientation and strain."}, "layers_in_r²SCAN": {"lower Cu": {"crystal": "fcc", "surface_cells": 4, "principal_strains_in_the_plane_percent": [-0.1, -0.2], "strain_along_the_normal_percent": 0.1}, "upper Ta2Si": {"crystal": "CuAl2 type", "surface_cells": 1, "principal_strains_in_the_plane_percent": [0.2, 0.1], "strain_along_the_normal_percent": -0.1, "least_angle_between_its_closest_rows_and_those_of_the_crystal_below_deg": 29}, "atoms_added_to_the_lower_and_the_upper_lead's_perfect_face": [-2, 0]}, "resistance": {"by_method": {"r²SCAN": {"specific_resistance_fOhm_m2": 3.0, "conductance_per_fOhm_m2": 0.2172, "perfect_crystal's_ballistic_conductance_per_fOhm_m2": {"lower Cu": 1.11, "upper Ta2Si": 0.433}, "percent_of_channels_reflected": {"lower Cu": 80.5, "upper Ta2Si": 49.9}, "percent_that_must_reflect_for_want_of_a_channel_at_the_same_wavevector_of_this_cell": {"lower Cu": 62.0, "upper Ta2Si": 2.0}, "change_in_the_resistance_on_every_other_k_point_percent": 1.1}, "PBEsol": {"specific_resistance_fOhm_m2": 3.25, "conductance_per_fOhm_m2": 0.2036, "perfect_crystal's_ballistic_conductance_per_fOhm_m2": {"lower Cu": 1.11, "upper Ta2Si": 0.414}, "percent_of_channels_reflected": {"lower Cu": 81.7, "upper Ta2Si": 50.8}, "percent_that_must_reflect_for_want_of_a_channel_at_the_same_wavevector_of_this_cell": {"lower Cu": 63.0, "upper Ta2Si": 1.0}, "change_in_the_resistance_on_every_other_k_point_percent": -4.6}, "LAK": {"specific_resistance_fOhm_m2": 2.83, "conductance_per_fOhm_m2": 0.2262, "perfect_crystal's_ballistic_conductance_per_fOhm_m2": {"lower Cu": 1.11, "upper Ta2Si": 0.437}, "percent_of_channels_reflected": {"lower Cu": 79.7, "upper Ta2Si": 48.2}, "percent_that_must_reflect_for_want_of_a_channel_at_the_same_wavevector_of_this_cell": {"lower Cu": 61.0, "upper Ta2Si": 1.0}, "change_in_the_resistance_on_every_other_k_point_percent": 1.9}, "PBEsol+SOC": {"specific_resistance_fOhm_m2": 4.35, "conductance_per_fOhm_m2": 0.1517, "perfect_crystal's_ballistic_conductance_per_fOhm_m2": {"lower Cu": 1.11, "upper Ta2Si": 0.279}, "percent_of_channels_reflected": {"lower Cu": 86.4, "upper Ta2Si": 45.6}, "percent_that_must_reflect_for_want_of_a_channel_at_the_same_wavevector_of_this_cell": {"lower Cu": 75.0, "upper Ta2Si": 0.0}, "program's_estimate_of_the_k_sum's_error_in_the_conductance_percent": 0.8}}, "range_across_methods_as_percent_of_their_mean": 45.4, "what_it_adds_to_a_via_of_10_by_10_nm_in_r²SCAN_ohm": 30.0, "specific_resistance_if_the_join_scattered_every_electron_at_random_from_r²SCAN's_leads_fOhm_m2": 1.6}, "adhesion": {"lower Cu | upper Ta2Si": {"work_of_adhesion_J_m2": {"r²SCAN": 2.75, "PBEsol": 2.96, "RPBE": 2.06}, "work_functions_of_the_parted_faces_in_r²SCAN_eV": {"lower half": 4.86, "upper half": 4.01}}}, "other_low_forms": [{"r²SCAN_energy_over_the_given_form_J_m2": 0.016, "r²SCAN_specific_resistance_fOhm_m2": 3.72}], "bonds_and_charges_in_r²SCAN": {"lower Cu | upper Ta2Si": {"spacing_of_the_two_first_layers_A": 0.98, "their_ranges_of_heights_A": [0.0, 0.0], "pairs_of_the_two_materials": {"Cu-Si": {"shortest_A": 2.34, "within_2.92_A": {"per_nm2": 18.1, "mean_A": 2.35}}, "Cu-Ta": {"shortest_A": 2.76, "within_3.32_A": {"per_nm2": 40.8, "mean_A": 2.99}}}, "atoms_at_the_interface": {"lower Cu": {"Cu": {"atoms": 2, "mean_bader_charge_e": -0.18}}, "upper Ta2Si": {"Ta": {"atoms": 1, "mean_bader_charge_e": 0.95}}}}, "the leads' deeper relaxed planes": {"lower Cu": {"Cu": {"atoms": 8, "mean_bader_charge_e": -0.03}}, "upper Ta2Si": {"Ta": {"atoms": 4, "mean_bader_charge_e": 0.71}, "Si": {"atoms": 2, "mean_bader_charge_e": -1.36}}}, "net_bader_charge_e_per_nm2": {"lower Cu": -2.6, "upper Ta2Si": 2.6}}, "structure": {"about": "The relaxed slab. Its first 8 atoms and its next 7 are perfect crystal, which the lower and the upper lead continue.", "cell_A": [[5.0477, 0.0, 0.0], [-2.5302, 4.3751, 0.0], [0.0, 0.0, 34.0]], "atoms_A": [["Cu", 0.003, 2.921, 8.566], ["Cu", 1.268, 0.733, 8.566], ["Cu", 2.527, 2.921, 8.566], ["Cu", 3.792, 0.733, 8.566], ["Cu", -1.258, 3.651, 6.5], ["Cu", 0.007, 1.463, 6.5], ["Cu", 1.265, 3.651, 6.5], ["Cu", 2.53, 1.463, 6.5], ["Ta", 1.28, 3.562, 21.514], ["Ta", 1.309, 0.66, 22.941], ["Ta", 3.781, 2.09, 22.941], ["Ta", 1.28, 3.562, 24.367], ["Si", -1.244, 3.562, 25.119], ["Si", 0.021, 1.375, 25.119], ["Ta", 2.545, 1.375, 25.87], ["Cu", 1.459, 0.757, 14.632], ["Cu", 3.641, 2.011, 14.636], ["Cu", 2.527, 1.445, 12.576], ["Cu", 1.261, 3.641, 12.855], ["Cu", 0.021, 1.443, 12.705], ["Cu", -1.257, 3.61, 12.707], ["Cu", 1.254, 2.192, 10.623], ["Cu", -0.001, 4.353, 10.622], ["Cu", -1.25, 2.181, 10.605], ["Cu", -2.529, 4.364, 10.657], ["Ta", 1.281, 3.567, 15.61], ["Si", -1.242, 3.567, 16.38], ["Si", 0.024, 1.378, 16.383], ["Ta", 2.548, 1.378, 17.191], ["Ta", 0.041, 2.849, 18.565], ["Ta", 2.521, 4.279, 18.564], ["Ta", 2.545, 1.376, 19.987], ["Si", 0.021, 1.375, 20.751], ["Si", -1.244, 3.563, 20.755]]}, "run_times": ["r²SCAN relaxation of a bulk crystal, in our DFT code (1 atoms): 5 s on 8 vCPUs (AMD EPYC).", "r²SCAN relaxation of a bulk crystal, in our DFT code (6 atoms): 17 s on 16 vCPUs (Intel Xeon).", "r²SCAN relaxation of the bulk crystals on their common plane lattice, in our DFT code (6 atoms): 38 s on 16 vCPUs (AMD EPYC).", "search for the stack's forms with the learned potentials PET-MAD-XS and PET-MAD, 4 runs (34 atoms): 163 to 279 s each on 16 vCPUs (AMD EPYC).", "r²SCAN relaxation of the stack, in our DFT code, 7 runs (34 to 36 atoms): 45 to 348 s each on 16 vCPUs (AMD EPYC).", "r²SCAN single point of a strained bulk crystal, in our DFT code (1 atoms): 26 s on 16 vCPUs (AMD EPYC).", "r²SCAN single point, in our DFT code, 4 runs (16 to 34 atoms): 295 to 1,185 s each on 16 vCPUs (AMD EPYC, Intel Xeon).", "r²SCAN relaxation of one of the parted halves, in our DFT code, 2 runs (16 to 20 atoms): 63 to 150 s each on 16 vCPUs (Intel Xeon).", "PBEsol relaxation of a bulk crystal, in our DFT code (1 atoms): 5 s on 8 vCPUs (AMD EPYC).", "PBEsol relaxation of a bulk crystal, in our DFT code (6 atoms): 22 s on 16 vCPUs (Intel Xeon).", "PBEsol single point, in our DFT code, 3 runs (16 to 34 atoms): 57 to 426 s each on 16 vCPUs (AMD EPYC, Intel Xeon).", "RPBE relaxation of a bulk crystal, in our DFT code (1 atoms): 5 s on 8 vCPUs (AMD EPYC).", "RPBE relaxation of a bulk crystal, in our DFT code (6 atoms): 38 s on 16 vCPUs (Intel Xeon).", "RPBE single point, in our DFT code, 3 runs (16 to 34 atoms): 68 to 507 s each on 16 vCPUs (AMD EPYC, Intel Xeon).", "PBEsol single point of a strained bulk crystal, in our DFT code (1 atoms): 20 s on 16 vCPUs (AMD EPYC).", "RPBE single point of a strained bulk crystal, in our DFT code (1 atoms): 27 s on 16 vCPUs (AMD EPYC).", "r²SCAN transmission in our DFT code, 2 runs (69 atoms): 423 to 1,326 s each on 16 vCPUs (AMD EPYC, Intel Xeon).", "PBEsol transmission in our DFT code (69 atoms): 623 s on 16 vCPUs (Intel Xeon).", "LAK transmission in our DFT code (69 atoms): 2,052 s on 16 vCPUs (Intel Xeon).", "PBEsol+SOC transmission in our DFT code, 2 runs (69 atoms): 123 to 398 s each on one H100."]}